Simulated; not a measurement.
{"formula": "Sr2CoInO5", "space_group": "Cmc2_1", "property": "electric field gradients and quadrupole couplings", "method": {"name": "r²SCAN+U (U = 2.3 eV on Co)", "program": "dft", "known_error": "In our tests on 74 crystals, none a known magnet or with a U, 83 quadrupole couplings lay typically 10% from the measured ones, but small ones can be far off, and in four salts with nearly degenerate d orbitals Fe's Mössbauer splittings were mostly 1.6 to 3 times too large."}, "notes": ["The gradients are for atoms at rest. Vzz is the tensor's principal value of largest size. A coupling is the size of eQVzz/h, for the isotope's tabulated quadrupole moment Q (Stone, IAEA, INDC(NDS)-0833, 2021). A site's number counts its element's sites in the structure's order.", "Spin–orbit coupling is left out, which can move the gradients at and beside In. In our tests it moved some heavy elements' by next to nothing, and Bi's in Bi₂Se₃ by over half.", "The gradients are those of the magnetic state, whose order, uneven filling of the orbitals or slight distortion can give a site a gradient or an asymmetry that the structure's symmetry forbids. Where it makes a site's atoms differ, the largest is given. An NQR line leaves out the hyperfine field of that order, which would split it.", "The remaining notes are on the crystal's structure and ground state.", "In our tests on oxides, the gap in r²SCAN with a U missed measured ones by 0.5 eV on average, and was about as often too wide as too narrow.", "r²SCAN+U can choose the wrong magnetic order, or give one to a crystal that really has none."], "caution": "Some of these results are doubtful; see the notes after them.", "values": {"sites": {"Sr1": {"Vzz_1e21_V_per_m2": -8.15, "asymmetry": 0.62, "isotope": "87Sr", "quadrupole_coupling_size_MHz": 60.1, "highest_NQR_line_MHz": 9.7}, "Sr2": {"Vzz_1e21_V_per_m2": 1.98, "asymmetry": 0.1, "isotope": "87Sr", "quadrupole_coupling_size_MHz": 14.6, "highest_NQR_line_MHz": 2.44}, "Co": {"Vzz_1e21_V_per_m2": 12.9, "asymmetry": 0.82, "isotope": "59Co", "quadrupole_coupling_size_MHz": 131, "highest_NQR_line_MHz": 26.0}, "In": {"Vzz_1e21_V_per_m2": 5.4, "asymmetry": 0.72, "Vzz_axis": "at 64° to its shortest bond (to O)", "isotope": "115In", "quadrupole_coupling_size_MHz": 101, "highest_NQR_line_MHz": 16.1}, "O1": {"Vzz_1e21_V_per_m2": -4.71, "asymmetry": 0.85, "isotope": "17O", "quadrupole_coupling_size_MHz": 2.91, "highest_NQR_line_MHz": 0.79}, "O2": {"Vzz_1e21_V_per_m2": -5.72, "asymmetry": 0.92, "isotope": "17O", "quadrupole_coupling_size_MHz": 3.54, "highest_NQR_line_MHz": 0.949}, "O3": {"Vzz_1e21_V_per_m2": -2.32, "asymmetry": 0.89, "isotope": "17O", "quadrupole_coupling_size_MHz": 1.44, "highest_NQR_line_MHz": 0.387}, "O4": {"Vzz_1e21_V_per_m2": 7.94, "asymmetry": 0.33, "isotope": "17O", "quadrupole_coupling_size_MHz": 4.92, "highest_NQR_line_MHz": 1.44}, "O5": {"Vzz_1e21_V_per_m2": 3.84, "asymmetry": 0.63, "isotope": "17O", "quadrupole_coupling_size_MHz": 2.37, "highest_NQR_line_MHz": 0.668}}}, "structure": {"cell": {"a": 3.363, "b": 13.757, "c": 10.562}, "sites": [["Sr", "4a", 0, 0.1057, 0], ["Sr", "4a", 0, 0.1447, 0.3711], ["Co", "4a", 0, 0.4731, 0.2341], ["In", "4a", 0, 0.2089, 0.6618], ["O", "4a", 0, 0.0463, 0.6494], ["O", "4a", 0, 0.2841, 0.0259], ["O", "4a", 0, 0.3237, 0.2928], ["O", "4a", 0, 0.3672, 0.6822], ["O", "4a", 0, 0.492, 0.8958]], "relaxed_in": "r²SCAN+U (U = 2.3 eV on Co)", "starting_structure": "a calculated one from the Alexandria database"}, "ground_state": {"method": "r²SCAN+U", "program": "dft", "energy_above_hull_meV_per_atom": 63, "magnetic_order": "antiferromagnetic"}, "notes_on_the_results": {"notes": ["By Löwdin's projections, In's p orbital along the axis of Vzz holds 0.41 electrons, and the two across it 0.42 each on average. These counts move charge from anions to cations, so they compare only between sites with like neighbours, and to about 0.03 electron. In our tests an imbalance of under 0.2 electron followed the gradient poorly.", "Where the asymmetry is near 1, Vzz's sign and axis say little.", "The remaining notes are on the crystal's structure and ground state.", "The electrons with a U may settle in several states, and this is the lowest that a search found in this cell."]}, "run_times": {"this_property": ["r²SCAN+U single point with electric field gradients (36 atoms, 90 k-points, spin-polarised): 52 s on 16 vCPUs (AMD EPYC).", "r²SCAN+U single point (36 atoms, 90 k-points, spin-polarised): 84 s on 16 vCPUs (AMD EPYC).", "Together these used 36 vCPU-minutes."]}}